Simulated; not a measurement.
{"formula": "GeIrS4", "space_group": "C2/m", "property": "plasma frequency and Fermi velocity", "method": {"name": "r²SCAN+rVV10", "program": "The DFT code and BoltzTraP2 26.3.1", "known_error": "In our tests on 28 metals, its plasma frequencies missed the measured ones by 13% in the median and were mostly too high, most of all in the magnets Fe and FeSn, at 1.7 and 2.6 times the measured."}, "notes": ["BoltzTraP2 interpolated the bands from 4122 irreducible k-points. The sums over the Fermi surface are at 300 K, without spin–orbit coupling. The plasma frequency is Drude's, unscreened. All electrons are taken to have one mean free path λ, which isn't calculated. Correlations that make electrons heavier are left out."], "values": {"plasma_frequency_eV": 2.62, "rms_fermi_velocity_1e5_m_per_s": 2.45, "resistivity_times_mean_free_path_1e-16_ohm_m2": 18.8, "lowest_plasma_frequency_eV": 1.65, "highest_plasma_frequency_eV": 3.11, "resistivity_times_mean_free_path_along_best_axis_1e-16_ohm_m2": 14.0, "resistivity_times_mean_free_path_along_worst_axis_1e-16_ohm_m2": 45.9}, "structure": {"cell": {"a": 10.895, "b": 3.5, "c": 6.034, "beta": 99.09}, "sites": [["Ge", "2a", 0, 0, 0], ["Ir", "2d", 0, 0.5, 0.5], ["S", "4i", 0.1161, 0, 0.3694], ["S", "4i", 0.3788, 0, 0.1446]], "relaxed_in": "r²SCAN+rVV10", "starting_structure": "a calculated one from the Alexandria database"}, "ground_state": {"method": "r²SCAN+rVV10", "program": "dft", "energy_above_hull_meV_per_atom": 90, "magnetic_order": "none"}, "notes_on_the_results": {"notes": ["The plasma frequency is 3.11 eV along b, 2.87 at 25° from c and 1.65 at 3° from [101], with a root mean square of 2.62. On their own k-mesh, these sums have 0.83 states per eV and atom at the Fermi level.", "The resistivity times λ is 14.0 × 10⁻¹⁶ Ω m² along b, 15.1 at 26° from c and 45.9 at 5° from [101], with a harmonic mean of 18.8."]}, "run_times": {"this_property": ["r²SCAN+rVV10 single point with band energies, 11 runs (6 atoms, 432 k-points): from 5 s (bands at 531 k-points) to 14 s (bands at 715 k-points) on 16 vCPUs, summing to 85 s.", "BoltzTraP2, band interpolation and Boltzmann transport, 3 runs (6 atoms, 3 bands): from 2 s (205 irreducible k-points) to 8 s (1,429 irreducible k-points) on 4 vCPUs (Intel Xeon), summing to 12 s.", "BoltzTraP2, band interpolation and Boltzmann transport (6 atoms, 3 bands, 4,122 irreducible k-points): 37 s on 32 vCPUs (AMD EPYC).", "Together these used 43 vCPU-minutes."]}}